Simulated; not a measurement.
{"formula": "BaSrLaBiO6", "space_group": "Pc", "property": "Bader charges", "method": {"name": "r²SCAN, with Bader's analysis of the density", "program": "our DFT code", "known_error": "In our tests on over 100 crystals, our DFT code's and VASP's mean charges of an element differed by 0.01 e in the median, and by about 0.3 e at most, in perchlorates, where our DFT code's match a calculation with all the electrons."}, "notes": ["A Bader charge is not an oxidation state: in a salt it's usually smaller, and in an alloy it also counts how the atoms share the space.", "Our own script averages the atoms' charges, and gives any maximum of the density on a bond between two like atoms of a non-metal or metalloid to those atoms.", "The values leave out spin–orbit coupling.", "The remaining notes are on the crystal's structure and ground state.", "The gap in r²SCAN is typically 20 to 30% too narrow, by our tests."], "structure": {"cell": {"a": 6.045, "b": 6.257, "c": 10.532, "beta": 124.62}, "sites": [["Ba", "2a", 0, 0.2166, 0], ["Sr", "2a", 0.2602, 0.2383, 0.7494], ["La", "2a", 0.5291, 0.3094, 0.4981], ["Bi", "2a", 0.7621, 0.2486, 0.2526], ["O", "2a", 0.1256, 0.2111, 0.4774], ["O", "2a", 0.4427, 0.3119, 0.0219], ["O", "2a", 0.5385, 0.0762, 0.3159], ["O", "2a", 0.6251, 0.4918, 0.8207], ["O", "2a", 0.8494, 0.0417, 0.6842], ["O", "2a", 0.9787, 0.456, 0.2049]], "relaxed_in": "r²SCAN", "starting_structure": "a calculated one from the Alexandria database"}, "values": {"mean_charges_e": {"Ba": 1.58, "Sr": 1.59, "La": 2.15, "Bi": 2.55, "O": -1.31}, "mean_basin_volumes_Å3": {"Ba": 23.8, "Sr": 16.0, "La": 19.6, "Bi": 12.6, "O": 15.3}}, "ground_state": {"method": "r²SCAN", "program": "our DFT code", "energy_above_hull_meV_per_atom": 24, "magnetic_order": "none"}, "notes_on_the_results": {"notes": ["The remaining notes are on the crystal's structure and ground state.", "Another structure of this formula, one from the Materials Project in space group P-1, lies 13 meV per atom below the crystal."]}, "run_times": {"this_property": ["Our DFT code, r²SCAN single point with Bader charges (20 atoms, 120 k-points): 20 s on 16 vCPUs (AMD EPYC)."]}}